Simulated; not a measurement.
{"formula": "Ti2FeRu4RhB2", "space_group": "P2/m", "property": "Bader charges", "method": {"name": "r²SCAN, with Bader's analysis of the density", "program": "our DFT code", "known_error": "In our tests on over 100 crystals, our DFT code's and VASP's mean charges of an element differed by 0.01 e in the median, and by about 0.3 e at most, in perchlorates, where our DFT code's match a calculation with all the electrons."}, "notes": ["Sites are numbered by element in the order of the structure's list, and are given only where an element's atoms differ by 0.05 e or more.", "A Bader charge is not an oxidation state: in a salt it's usually smaller, and in an alloy it also counts how the atoms share the space.", "Our own script averages the atoms' charges, and gives any maximum of the density on a bond between two like atoms of a non-metal or metalloid to those atoms.", "Electrons between the atoms, as in an electride, count as an atom's unless the density has a maximum there.", "The remaining notes are on the crystal's structure and ground state.", "r²SCAN can give a metal moments that are too large, or that the real one lacks, and can choose the wrong order."], "values": {"mean_charges_e": {"Ti": 1.55, "Fe": 0.47, "Ru": -0.59, "Rh": -0.7, "B": -0.25}, "charges_of_unlike_sites_e": {"Fe1": 0.51, "Fe2": 0.42, "Ru1": -0.49, "Ru2": -0.54, "Ru3": -0.6, "Ru4": -0.62, "Ru5": -0.62, "B1": -0.3, "B2": -0.21}, "mean_basin_volumes_Å3": {"Ti": 9.4, "Fe": 10.4, "Ru": 15.9, "Rh": 16.5, "B": 7.2}}, "structure": {"cell": {"a": 9.081, "b": 2.976, "c": 9.158, "beta": 90.15}, "sites": [["Ti", "2m", 0.1757, 0, 0.3295], ["Ti", "2m", 0.3264, 0, 0.8189], ["Fe", "1a", 0, 0, 0], ["Fe", "1g", 0.5, 0, 0.5], ["Ru", "1e", 0.5, 0.5, 0], ["Ru", "1f", 0, 0.5, 0.5], ["Ru", "2n", 0.0735, 0.5, 0.7885], ["Ru", "2n", 0.2885, 0.5, 0.5743], ["Ru", "2n", 0.424, 0.5, 0.288], ["Rh", "2n", 0.2131, 0.5, 0.0739], ["B", "2m", 0.1243, 0, 0.6267], ["B", "2m", 0.3787, 0, 0.1275]], "relaxed_in": "r²SCAN", "starting_structure": "a calculated one from the Materials Project"}, "ground_state": {"method": "r²SCAN", "program": "our DFT code", "energy_above_hull_meV_per_atom": 0, "magnetic_order": "ferrimagnetic"}, "run_times": {"this_property": ["Our DFT code, r²SCAN single point with Bader charges (20 atoms, 352 k-points, spin-polarised): 91 s on 16 vCPUs (AMD EPYC)."]}}